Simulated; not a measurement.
{"formula": "La3ScO6", "space_group": "Cmc2_1", "property": "effective masses", "method": {"name": "r²SCAN without spin–orbit coupling or phonons, as the bare bands' conductivity masses, averaged over each edge's carriers at 300 K", "program": "The DFT code and BoltzTraP2 26.3.1", "known_error": "We have no test on bands as narrow as its holes', whose masses depend strongly on the functional, and whose real carriers often hop as small polarons, while in our tests the electrons' masses of 12 semiconductors were 8% off HSE06's."}, "notes": ["A carrier's mass is the harmonic mean over directions.", "The distance to the next band is the least at one k-point, among the states within 0.1 eV of the edge.", "Coordinates of k are in the reciprocal axes of the conventional cell.", "The remaining notes are on the crystal's structure and ground state.", "The gap in r²SCAN is typically 20 to 30% too narrow, by our tests."], "caution": "Some of these results are doubtful; see the notes after them.", "structure": {"cell": {"a": 9.439, "b": 11.848, "c": 5.83}, "sites": [["La", "4a", 0, 0.1046, 0], ["La", "8b", 0.1948, 0.393, 0.0387], ["Sc", "4a", 0, 0.3117, 0.5695], ["O", "4a", 0, 0.284, 0.2276], ["O", "4a", 0, 0.4599, 0.7304], ["O", "8b", 0.1539, 0.239, 0.7431], ["O", "8b", 0.1598, 0.0124, 0.2714]], "relaxed_in": "r²SCAN", "starting_structure": "a calculated one from the Alexandria database"}, "values": {"electron_mass_mₑ": 1.4, "electron_masses_by_direction_mₑ": {"along a": 0.95, "along b": 1.4, "along c": 2.2}, "electron_density_of_states_mass_mₑ": 1.3, "effective_density_of_conduction_states_at_300_K_per_cm3": 3.5e+19, "conduction_bottom_at": "Γ", "distance_to_the_next_conduction_band_eV": 0.26, "hole_mass_mₑ": 4.2, "hole_masses_by_direction_mₑ": {"along c": 2.1, "along b": 4.9, "along a": 22}, "hole_density_of_states_mass_mₑ": 6.5, "effective_density_of_valence_states_at_300_K_per_cm3": 4.2e+20, "valence_top_at": "near k = (0.44, 0, 0)", "distance_to_the_next_valence_band_eV": 0.0}, "ground_state": {"method": "r²SCAN", "program": "dft", "energy_above_hull_meV_per_atom": 62, "magnetic_order": "none"}, "notes_on_the_results": {"notes": ["HSE06 puts the valence top at zone-boundary point k = (0, 1, 0), so the holes' masses may differ from these.", "The remaining notes are on the crystal's structure and ground state.", "Another structure of this formula, one from the Materials Project in space group R-3, lies 18 meV per atom below the crystal."]}, "run_times": {"this_property": ["r²SCAN single point with band energies, 5 runs (20 atoms, 32 k-points): from 12 s (bands at 39 k-points) to 59 s (bands at 320 k-points) on 16 vCPUs (AMD EPYC), summing to 3.0 min.", "BoltzTraP2, band interpolation and Boltzmann transport (20 atoms, 13 bands, 494 irreducible k-points): 8 s on 4 vCPUs (AMD EPYC).", "Together these used 48 vCPU-minutes."]}}